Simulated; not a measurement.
{"formula": "VS2", "space_group": "R3m", "property": "refractive index and optical absorption", "method": {"name": "r²SCAN+rVV10 by independent particles, moved to HSE06's gap, without excitons, local fields, phonons or spin–orbit coupling", "program": "dft", "known_error": "We have no test on magnets, and in our tests on 54 other crystals with direct gaps over 1.2 eV, it missed the refractive index measured below the gap by 3% on average."}, "notes": ["In a magnet one shift for all transitions is crude, and those within an ion's own shell, which colour many such crystals, are missing. Local fields would lower the index and the absorption most for light polarised perpendicular to its layers. In our tests on four layered semiconductors, that index less the one within the layers was 0.2 to 0.6 too high, so a large birefringence may be half the real one, and a small one many times too small or of the wrong sign.", "HSE06 can open a false gap in a magnetic chalcogenide, pnictide or intermetallic compound of V, Cr, Fe, Co or Ni that is really a metal, or make a real gap far too wide: in one of our tests three times the measured one.", "The onsets share the error of HSE06's gap. In our tests on 44 magnetic insulators of 3d metals, HSE06 missed the measured gap, mostly an edge of absorption, by 0.7 eV on average, and was usually too wide.", "The remaining notes are on the crystal's structure and ground state.", "r²SCAN+rVV10 can choose the wrong magnetic order, or give one to a crystal that really has none."], "caution": "The crystal's structure or ground state is in some doubt; see the notes after the results.", "structure": {"cell": {"a": 3.175, "c": 18.193}, "sites": [["V", "3a", 0, 0, 0], ["S", "3a", 0, 0, 0.2521], ["S", "3a", 0, 0, 0.4148]], "relaxed_in": "r²SCAN+rVV10", "starting_structure": "a calculated one from the Alexandria database"}, "values": {"refractive_index_at_long_wavelengths": 3.77, "electronic_permittivity": 14.2, "refractive_index_at_589_nm": 3.6, "refractive_index_at_589_nm_by_polarisation": {"across c": 3.79, "along c": 3.23}, "birefringence_at_long_wavelengths": 0.785, "birefringence_at_589_nm": 0.558, "abbe_number": null, "onset_of_direct_absorption_at_1_per_μm_eV": 0.93, "onset_above_band_gap_eV": 0.25, "onset_of_direct_absorption_at_10_per_μm_eV": 1.45, "direct_absorption_at_589_nm_per_μm": 25, "efficiency_of_an_ideal_solar_cell_0.5_μm_thick_by_direct_absorption_percent": 19.0}, "ground_state": {"method": "r²SCAN+rVV10", "program": "dft", "energy_above_hull_meV_per_atom": 13, "magnetic_order": "antiferromagnetic", "kind_of_order_is_decided_in_this_method": false}, "notes_on_the_results": {"notes": ["Every transition is moved up by 0.14 eV, which makes the least direct gap 0.93 eV, as in HSE06. The band gap in HSE06 is 0.68 eV, and without phonons nothing is absorbed between the two.", "The transition across r²SCAN+rVV10's least direct gap is weak: its Kane energy 2|p|²/m is 0.85 eV, as a mean over polarisations (1.3 across c and 0.00 along c). No transition at that point up to 3.0 eV higher has a mean Kane energy of 1 eV.", "Some polarisation reaches 1 per μm at 0.93 eV, and at 1.32 eV all of them do, a spread of 0.39 eV. By axis, it is first reached at 0.93 eV across c and 1.32 eV along c.", "Up to 8 eV, the mean ε₂, smoothed by 0.1 eV, has peaks of 11 at 1.9 eV, 16 at 2.4 eV, 17 at 4.1 eV and 3.2 at 7.8 eV.", "Light of 589 nm lies above the direct gap, so the index there is the real part of a complex one, which we haven't tested and which can change fast with the wavelength. The mean index doesn't rise from 656 nm to 486, where it is 3.89 and 2.86, so it has no Abbe number.", "Sunlight (AM1.5G) offers 61.1 mA/cm² above the band gap of 0.68 eV, of which a film 500 nm thick on a mirror, with no reflection at its front, absorbs 51.7 by direct transitions. With only the radiative loss of a perfect absorber with that gap, a film's efficiency would be 19.0%.", "The remaining notes are on the crystal's structure and ground state.", "The magnetic order is undecided, since the lowest states are too close to rank with confidence.", "Calculated moments can open a gap as narrow as this crystal's in one that is really a metal, as r²SCAN's do in TaSe₂, though a real gap may also be wider."]}, "run_times": {"this_property": ["HSE06 single point with band energies, 3 runs (6 atoms, 100 k-points, spin-polarised): from 22 s (bands at 4 k-points) to 27 s (bands at 9 k-points) on 16 vCPUs (AMD EPYC), summing to 72 s.", "PBEsol+U single point, 4 runs (6 atoms, 25 k-points, spin-polarised): 5 to 8 s each on 4 vCPUs (AMD EPYC), summing to 24 s.", "PBEsol+U search for the lowest filling of the orbitals (6 atoms, 25 k-points, spin-polarised, light settings): 5 s on 4 vCPUs (AMD EPYC).", "HSE06 single point with band energies (6 atoms, 100 k-points, bands at 4 k-points, spin-polarised): 94 s on 16 vCPUs (AMD EPYC).", "r²SCAN+rVV10 single point with independent-particle optics, 2 runs (6 atoms, 2,312 k-points, spin-polarised): 60 s (1 k-point for the optics, 19 empty bands) and 3.1 min (32 empty bands, k·p interpolation between the k-points) on 16 vCPUs (AMD EPYC).", "Together these used 1.9 vCPU-hours."]}}